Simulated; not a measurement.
{"formula": "Zr3Fe8Ir", "space_group": "R3m", "property": "relaxed structure and formation energy", "method": {"name": "r²SCAN", "program": "dft", "known_error": "On magnetic metals in our tests, it missed measured formation enthalpies by 0.08 eV per atom and volumes by 2% on average. Its competing phases and elements may have used any of our builds. Put on one zero, their energies agreed within 0.13 meV per atom in nine of ten, but about one magnetic run in fifty ended in another state."}, "notes": ["A learned potential took the relaxation's first steps, and DFT finished it. No distortion of lower symmetry was looked for, except any that an order of spins or orbitals brings, so the crystal may be unstable against one.", "The values with spin–orbit coupling rest on a further run, with no atom moved and the spins started along c. All the others leave it out.", "The hull is built from a list of measured and predicted phases of these elements, in the same method. Most of those were relaxed by a learned potential and then loosely by DFT, which in a few left the potential's cell as it was.", "In our tests the cohesive energies of 22 transition metals missed by 0.4 eV per atom on average, and a compound carries its elements' errors in proportion.", "The states at the Fermi level are averaged over about 0.1 eV.", "A label such as Zr1 counts that element's sites, in the structure's order.", "The formation energy is relative to ω-Zr (lower in r²SCAN than its usual form), ferromagnetic bcc Fe and fcc Ir.", "Our list of phases has no other structure of this formula, so none was compared.", "r²SCAN puts the magnetic metals Cr, Fe and Co too low in energy beside many of their compounds, so one that has been made can seem unstable, most of all where that element is among its competing phases. In our tests, the formation energies of CoSb, Co₂P, Zr₂Co, HfCo₂, FeGe, FeSi and Cr₃Si lay about 0.1 to 0.2 eV per atom above measured ones, but those of Pt's alloys with Cr or Fe (CrPt₃, FePt, FePt₃ and Fe₃Pt) lay about as far below.", "The magnetic orders were compared without spin–orbit coupling, which is strong on Ir, and can change which is lowest.", "r²SCAN can give a metal moments that are too large, or that the real one lacks, and can choose the wrong order."], "structure": {"cell": {"a": 4.944, "c": 24.284}, "sites": [["Zr", "3a", 0, 0, 0], ["Zr", "3a", 0, 0, 0.1285], ["Zr", "3a", 0, 0, 0.5102], ["Fe", "3a", 0, 0, 0.3167], ["Fe", "3a", 0, 0, 0.8168], ["Fe", "9b", 0.1669, 0.8331, 0.3994], ["Fe", "9b", 0.1673, 0.8327, 0.901], ["Ir", "3a", 0, 0, 0.6309]], "relaxed_in": "r²SCAN", "before_relaxation": {"source": "a calculated one from the Alexandria database", "space_group": "R3m", "cell": {"a": 4.917, "c": 24.146}, "sites": [["Zr", "3a", 0, 0, 0], ["Zr", "3a", 0, 0, 0.1294], ["Zr", "3a", 0, 0, 0.5121], ["Fe", "3a", 0, 0, 0.3176], ["Fe", "3a", 0, 0, 0.8172], ["Fe", "9b", 0.1666, 0.8334, 0.4005], ["Fe", "9b", 0.1674, 0.8326, 0.901], ["Ir", "3a", 0, 0, 0.6334]]}}, "values": {"formation_energy_eV_per_atom": -0.215, "energy_above_hull_meV_per_atom": 57, "cohesive_energy_eV_per_atom": 5.34, "band_gap_eV": 0.0, "states_at_fermi_level_per_eV_per_atom": 0.72, "unenhanced_sommerfeld_coefficient_mJ_per_K2_per_mol_of_atoms": 1.71, "density_g_per_cm3": 8.84, "volume_Å3_per_atom": 14.28, "magnetic_order": "ferrimagnetic", "kind_of_order_is_decided_in_this_method": true, "net_moment_μB_per_formula_unit": 17.79, "formation_energy_with_spin_orbit_eV_per_atom": -0.217, "band_gap_with_spin_orbit_eV": 0.0, "states_at_fermi_level_with_spin_orbit_per_eV_per_atom": 0.71, "dimensions_of_bonding": 3, "is_polar": true, "nearest_neighbours_Å": {"Fe–Fe": 2.45, "Zr–Fe": 2.8, "Fe–Ir": 2.85}, "neighbours": {"Zr1": "12 Fe (3 at 2.80, 3 at 2.88 and 6 at 2.95 Å), 3 Ir at 2.98 Å and 1 Zr at 3.12 Å", "Zr2": "12 Fe (9 at 2.90 and 3 at 2.94 Å) and 4 Zr (3 at 3.09 and 1 at 3.12 Å)", "Zr3": "12 Fe (6 at 2.84, 3 at 2.93 and 3 at 3.05 Å), 1 Ir at 2.93 Å and 3 Zr at 3.09 Å", "Fe1": "6 Fe (3 at 2.45 and 3 at 2.46 Å), 3 Zr at 2.88 Å and 3 Ir at 2.89 Å [icosahedron]", "Fe2": "6 Fe (3 at 2.49 and 3 at 2.50 Å) and 6 Zr (3 at 2.90 and 3 at 2.93 Å) [icosahedron]", "Fe3": "6 Fe at 2.46 to 2.49 Å, 1 Ir at 2.85 Å and 5 Zr (2 at 2.90, 2 at 2.95 and 1 at 3.05 Å) [icosahedron]", "Fe4": "6 Fe at 2.45 to 2.50 Å, 4 Zr (1 at 2.80, 2 at 2.84 and 1 at 2.94 Å) and 2 Ir at 2.91 Å [icosahedron]", "Ir": "12 Fe (3 at 2.85, 3 at 2.89 and 6 at 2.91 Å) and 4 Zr (1 at 2.93 and 3 at 2.98 Å)"}, "lowest_mixture_of_other_formulas": [{"formula": "ZrFe5", "space_group": "F-43m", "share_of_atoms": 0.5, "formation_energy_eV_per_atom": -0.113, "structure_is_by_analogy": true}, {"formula": "Zr2Fe3Ir", "space_group": "R-3m", "share_of_atoms": 0.5, "formation_energy_eV_per_atom": -0.431, "structure_is_from": "Alexandria"}], "energy_above_that_mixture_meV_per_atom": 57}, "run_times": {"relaxation_and_ground_state": ["The learned potential PET-OMat, first guess at the structure, which DFT may not use (12 atoms): 13 s on 4 vCPUs (AMD EPYC).", "r²SCAN single point (12 atoms, 64 k-points, spin-polarised): 35 s on 4 vCPUs (AMD EPYC).", "r²SCAN relaxation, 4 runs (spin-polarised): from 26 s (12 atoms, 256 k-points, 6 steps) to 2.5 min (12 atoms, 256 k-points, 11 steps) on 16 vCPUs (AMD EPYC), summing to 4.2 min.", "r²SCAN single point, 10 runs (12 atoms, 256 k-points, light settings): from 15 s to 44 s (spin-polarised) on 4 vCPUs (AMD EPYC), summing to 5.1 min.", "r²SCAN single point, 13 runs (spin-polarised): from 17 s (24 atoms, 128 k-points, light settings) to 40 s (24 atoms, 256 k-points) on 16 vCPUs (AMD EPYC), summing to 6.0 min.", "r²SCAN single point with band energies (12 atoms, 500 k-points, bands at 150 k-points, spin-polarised): 42 s on 16 vCPUs (AMD EPYC).", "r²SCAN single point with density of states (12 atoms, 108 k-points, 864-point k-mesh for the density of states, spin-polarised): 21 s on 16 vCPUs (AMD EPYC).", "r²SCAN+SOC single point with density of states (12 atoms, 108 k-points, 864-point k-mesh for the density of states): 46 s on 16 vCPUs (AMD EPYC).", "Together these used 3.6 vCPU-hours."]}}